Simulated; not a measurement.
{"formula": "NaPtVO5", "space_group": "C2/c", "property": "relaxed structure and formation energy", "method": {"name": "r²SCAN", "program": "our DFT code", "known_error": "On oxides and halides in our tests, it missed measured formation enthalpies by 0.07 eV per atom and volumes by 1% on average. Its competing phases and elements may have used any of our builds. Put on one zero, their energies agreed within 0.13 meV per atom in nine of ten, but about one magnetic run in fifty ended in another state."}, "notes": ["A learned potential took the relaxation's first steps, and DFT finished it. No distortion of lower symmetry was looked for, except any that an order of spins or orbitals brings, so the crystal may be unstable against one.", "The values with spin–orbit coupling rest on a further run, with no atom moved and the spins started along c. All the others leave it out. In our tests on six compounds, our DFT code and VASP differed by 0.01 eV per atom on average in the coupling's effect on the formation energy.", "The hull is built from a list of measured and predicted phases of these elements, in the same method. Most of those were relaxed by a learned potential and then loosely by DFT, which in a few left the potential's cell as it was.", "In our tests the cohesive energies of 22 transition metals missed by 0.4 eV per atom on average, and a compound carries its elements' errors in proportion.", "The states at the Fermi level are averaged over about 0.1 eV.", "A label such as O1 counts that element's sites, in the structure's order.", "The formation energy is relative to bcc Na, fcc Pt, bcc V and O₂ molecules.", "Our list of phases has no other structure of this formula, so none was compared.", "Without a U, r²SCAN can turn an insulating oxide or halide with moments into a metal.", "r²SCAN can give a metal moments that are too large, or that the real one lacks, and can choose the wrong order."], "caution": "Some of these results are doubtful; see the notes after them.", "values": {"formation_energy_eV_per_atom": -1.731, "energy_above_hull_meV_per_atom": 67, "cohesive_energy_eV_per_atom": 4.93, "band_gap_eV": 0.0, "states_at_fermi_level_per_eV_per_atom": 0.19, "unenhanced_sommerfeld_coefficient_mJ_per_K2_per_mol_of_atoms": 0.44, "density_g_per_cm3": 5.91, "volume_Å3_per_atom": 12.26, "magnetic_order": "ferromagnetic", "kind_of_order_is_decided_in_this_method": false, "net_moment_μB_per_formula_unit": 0.13, "formation_energy_with_spin_orbit_eV_per_atom": -1.745, "band_gap_with_spin_orbit_eV": 0.0, "states_at_fermi_level_with_spin_orbit_per_eV_per_atom": 0.16, "dimensions_of_bonding": 3, "is_polar": false, "nearest_neighbours_Å": {"V–O": 1.72, "Pt–O": 1.97, "Na–O": 2.22}, "neighbours": {"Na": "9 O (7 at 2.22 to 2.78 and 2 at 3.19 Å) and 1 V at 3.12 Å [2 more O at 3.69 Å]", "Pt": "6 O (2 at 1.97, 2 at 2.00 and 2 at 2.01 Å) [PtO₆ octahedron, angles 85 to 95°]", "V": "4 O (2 at 1.72 and 2 at 1.73 Å) [VO₄ tetrahedron, angles 106 to 113°]", "O1": "2 Pt at 1.97 Å (131° apart) and 1 Na at 2.22 Å", "O2": "1 V at 1.72 Å, 1 Pt at 2.01 Å (V–O–Pt 128°) and 2 Na at 2.39 and 2.78 Å", "O3": "1 V at 1.73 Å, 1 Pt at 2.00 Å (V–O–Pt 140°) and 2 Na at 2.50 and 3.19 Å"}, "shortest_distances_of_other_pairs_Å": {"Pt–V": 3.35, "Na–Pt": 3.41, "Pt–Pt": 3.59, "V–V": 3.96}, "lowest_mixture_of_other_formulas": [{"formula": "NaVO3", "space_group": "C2/c", "share_of_atoms": 0.625, "formation_energy_eV_per_atom": -2.502, "structure_is_from": "the Materials Project"}, {"formula": "PtO2", "space_group": "Pnnm", "share_of_atoms": 0.375, "formation_energy_eV_per_atom": -0.625, "structure_is_from": "the Materials Project"}], "energy_above_that_mixture_meV_per_atom": 67}, "structure": {"cell": {"a": 6.644, "b": 8.985, "c": 7.173, "beta": 113.6}, "sites": [["Na", "4e", 0, 0.3376, 0.25], ["Pt", "4a", 0, 0, 0], ["V", "4e", 0, 0.6853, 0.25], ["O", "4e", 0, 0.0902, 0.25], ["O", "8f", 0.1114, 0.1998, 0.6251], ["O", "8f", 0.1911, 0.4308, 0.9237]], "relaxed_in": "r²SCAN", "before_relaxation": {"source": "a calculated one from the Alexandria database", "space_group": "C2/c", "cell": {"a": 6.777, "b": 9.139, "c": 7.293, "beta": 113.71}, "sites": [["Na", "4e", 0, 0.3355, 0.25], ["Pt", "4a", 0, 0, 0], ["V", "4e", 0, 0.6848, 0.25], ["O", "4e", 0, 0.0883, 0.25], ["O", "8f", 0.11, 0.2001, 0.6232], ["O", "8f", 0.1922, 0.4321, 0.9228]]}}, "notes_on_the_results": {"notes": ["Through its 9 O, Na shares edges with 4 Na, 4 Pt and 3 V, and corners with 2 Pt and 2 V. Through its 6 O, Pt shares edges with 4 Na, and corners with 2 Na, 2 Pt (Pt–O–Pt 131°) and 4 V. Through its 4 O, V shares edges with 3 Na, and corners with 2 Na and 4 Pt.", "The magnetic order is undecided, since a rougher run with opposed spins, which are slight within the atomic spheres, ended near or below parallel spins and wasn't followed up.", "It has no gap, as the valence and conduction bands overlap, by at least 0.55 eV.", "With spin–orbit coupling it has no gap, as the valence and conduction bands, of both spins together, overlap by at least 0.37 eV. Without it there is none, as they overlap by at least 0.55 eV. The two overlaps come from different k-points, so a change in them needn't all be the coupling's."]}, "run_times": {"relaxation_and_ground_state": ["The learned potential PET-OMat, first guess at the structure, which DFT may not use (16 atoms): 11 s on 4 vCPUs (AMD EPYC).", "Our DFT code, r²SCAN single point, 2 runs (16 atoms): 10 s (100 k-points, light settings) and 15 s (48 k-points, spin-polarised) on 4 vCPUs (Intel Xeon).", "Our DFT code, r²SCAN single point, 10 runs: from 10 s (16 atoms, 100 k-points, spin-polarised, light settings) to 33 s (16 atoms, 504 k-points, spin-polarised) on 16 vCPUs (Intel Xeon), summing to 2.7 min.", "Our DFT code, r²SCAN relaxation, 2 runs (16 atoms): 33 s (504 k-points, 5 steps) and 39 s (192 k-points, spin-polarised, 6 steps) on 16 vCPUs (Intel Xeon).", "Our DFT code, r²SCAN single point with band energies, 3 runs (16 atoms, 504 k-points, spin-polarised): from 26 s (bands at 347 k-points) to 1.8 min (bands at 11 k-points) on 16 vCPUs, summing to 2.9 min.", "Our DFT code, r²SCAN single point with density of states (16 atoms, 96 k-points, 768-point k-mesh for the density of states, spin-polarised): 28 s on 16 vCPUs (Intel Xeon).", "Our DFT code, r²SCAN+SOC single point with density of states (16 atoms, 96 k-points, 768-point k-mesh for the density of states): 87 s on 16 vCPUs (Intel Xeon).", "Our DFT code, r²SCAN+SOC single point with band energies (16 atoms, 96 k-points, bands at 19 k-points): 37 s on 16 vCPUs (Intel Xeon).", "Together these used 2.5 vCPU-hours."]}}